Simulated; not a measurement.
{"formula": "Ga7AlO12", "space_group": "P-1", "property": "vacancy", "of": {"defect": "Ga vacancy", "site": ["Ga", "2i", 0.4102, 0.4113, 0.7969], "charge": 0}, "method": {"name": "r²SCAN supercell, relaxed in a fixed cell", "program": "dft", "known_error": "In 25 pure metals the vacancy's energy was 0.3 eV from the measured one on average and up to 1.1 eV off, and five vacancies other than O's in compounds with a gap were 0.2 to 1.1 eV too low; no alloy or metallic compound was checked, and of magnetic compounds only two oxides, whose O vacancies were 0.3 and 0.9 eV too high."}, "notes": ["It is in a supercell of 120 atoms that repeats every 9.7 Å.", "In the compound the chemical potential of Ga is at most its element's, and wherever it is lower, the vacancy costs less by as much.", "Only the neutral defect was calculated, though in a crystal with a gap a charged one may cost less.", "An element's sites are numbered in the order in which the structure lists them.", "The remaining notes are on the crystal's structure and ground state.", "The gap in r²SCAN is typically 20 to 30% too narrow, by our tests."], "values": {"formation_energy_with_its_atom_put_in_its_element_eV": 9.51, "the_same_with_no_atom_moved_eV": 10.29, "element_as": "α-Ga (space group Cmce)", "change_of_net_moment_muB": 1.0}, "structure": {"cell": {"a": 7.48, "b": 7.593, "c": 8.363, "alpha": 72.73, "beta": 75.3, "gamma": 67.4}, "sites": [["Ga", "2i", 0.0273, 0.291, 0.2881], ["Ga", "2i", 0.0935, 0.0899, 0.7048], ["Ga", "2i", 0.1635, 0.6586, 0.0444], ["Ga", "2i", 0.2259, 0.4576, 0.4614], ["Ga", "2i", 0.2768, 0.0415, 0.0368], ["Ga", "2i", 0.3427, 0.8434, 0.4545], ["Ga", "2i", 0.4102, 0.4113, 0.7969], ["Al", "2i", 0.4709, 0.21, 0.2102], ["O", "2i", 0.0376, 0.3103, 0.5267], ["O", "2i", 0.0516, 0.276, 0.0557], ["O", "2i", 0.1235, 0.8831, 0.618], ["O", "2i", 0.1249, 0.8677, 0.1315], ["O", "2i", 0.197, 0.4721, 0.6954], ["O", "2i", 0.2207, 0.4358, 0.2195], ["O", "2i", 0.2924, 0.0622, 0.2753], ["O", "2i", 0.3099, 0.0189, 0.8047], ["O", "2i", 0.3752, 0.6338, 0.3697], ["O", "2i", 0.3802, 0.6229, 0.878], ["O", "2i", 0.4496, 0.2231, 0.4359], ["O", "2i", 0.4619, 0.1936, 0.9779]], "relaxed_in": "r²SCAN", "starting_structure": "an ordered model of a disordered alloy, made by putting other elements into a structure from the Materials Project or the Crystallography Open Database and relaxing it with the learned potential PET-OMat"}, "ground_state": {"method": "r²SCAN", "program": "dft", "energy_above_hull_meV_per_atom": 2, "magnetic_order": "none"}, "notes_on_the_results": {"notes": ["Of the sites that DFT relaxed, the cheapest is Ga7.", "Relaxing moves the nearest atoms: 4 O by between 0.69 Å inwards and 0.21 Å outwards. The distances that shorten by 0.4 Å or more, to under 3.6 Å, are 1 O–O from 2.93 to 1.32 Å, 1 Ga–O from 3.52 to 2.77 Å, 1 Ga–O from 3.37 to 2.87 Å and 1 O–O from 3.92 to 3.20 Å.", "The crystal's gap in r²SCAN is 3.23 eV, and the vacancy leaves 2.0 electrons in it, about 0.4 eV above the valence band, and 2.0 electrons in it, about 0.7 eV above the valence band, and 2.0 electrons in it, about 1.0 eV above the valence band, and 1.0 empty states in it, about 1.7 eV above the valence band. Further filled levels lie up to about 0.1 eV above the valence band.", "A learned potential (PET-OMat) gave DFT its first guesses. It also pushed the atoms around this vacancy to look for other minima, and the lowest that it reached in that way led DFT to the form that counts. Such a search can miss a still lower one. 12 further starting structures for DFT, on three of the sites, had a new bond between two of the vacancy's anions. Those gave no clearly lower form. Also relaxed: Ga6 from a pushed guess, 0.02 eV higher (its largest move is O's 1.14 Å, its shortest new contact is O–O at 1.32 Å and its highest filled level lies about 0.9 eV above the valence band); Ga2 from a pushed guess, 0.04 eV higher (its largest move is O's 1.15 Å, its shortest new contact is O–O at 1.32 Å and its highest filled level lies about 1.0 eV above the valence band); Ga3 from a pushed guess, 0.07 eV higher (its largest move is O's 0.99 Å, its shortest new contact is O–O at 1.32 Å and its highest filled level lies about 1.1 eV above the valence band); Ga2 from its first guess, 0.21 eV higher; Ga7 from its first guess, 0.22 eV higher; Ga3 from its first guess, 0.23 eV higher; Ga6 from its first guess, 0.31 eV higher; Ga2 from a starting structure with bonded anions, 0.64 eV higher; Ga1 from a pushed guess, 0.68 eV higher; Ga4 from its first guess, 0.73 eV higher; Ga5, 0.74 eV higher; Ga1 from its first guess, 0.80 eV higher; and 6 more."]}, "run_times": {"this_property": ["The learned potential PET-OMat, relaxations of a supercell with a vacancy (119 atoms, 7 defect positions): 5.3 min on 16 vCPUs (AMD EPYC).", "r²SCAN relaxation in a fixed cell, 57 runs (6 k-points): from 56 s (119 atoms, 5 steps) to 5.4 min (119 atoms, spin-polarised, 9 steps) on 16 vCPUs (AMD EPYC), summing to 2.0 h.", "r²SCAN single point, 77 runs: from 8 s (40 atoms, 18 k-points) to 3.2 min (119 atoms, 18 k-points, spin-polarised) on 16 vCPUs (AMD EPYC), summing to 1.8 h.", "Together these used 62 vCPU-hours.", "Its runs, timed or not, include those on the perfect crystal, but not any shared ones behind its element's energy."]}}